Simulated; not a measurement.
{"formula": "SrAg4In", "space_group": "F-43m", "property": "Bader charges", "method": {"name": "r²SCAN, with Bader's analysis of the density", "program": "our DFT code", "known_error": "In our tests on over 100 crystals, our DFT code's and VASP's mean charges of an element differed by 0.01 e in the median, and by about 0.3 e at most, in perchlorates, where our DFT code's match a calculation with all the electrons."}, "notes": ["A Bader charge is not an oxidation state: in a salt it's usually smaller, and in an alloy it also counts how the atoms share the space.", "Our own script averages the atoms' charges, and gives any maximum of the density on a bond between two like atoms of a non-metal or metalloid to those atoms.", "Electrons between the atoms, as in an electride, count as an atom's unless the density has a maximum there."], "structure": {"cell": {"a": 8.012}, "sites": [["Sr", "4a", 0, 0, 0], ["Ag", "16e", 0.6244, 0.6244, 0.6244], ["In", "4c", 0.25, 0.25, 0.25]], "relaxed_in": "r²SCAN", "starting_structure": "a calculated one from the Alexandria database"}, "values": {"mean_charges_e": {"Sr": 1.35, "Ag": -0.31, "In": -0.1}, "mean_basin_volumes_Å3": {"Sr": 18.3, "Ag": 20.9, "In": 26.7}}, "ground_state": {"method": "r²SCAN", "program": "our DFT code", "energy_above_hull_meV_per_atom": 25, "magnetic_order": "none"}, "run_times": {"this_property": ["Our DFT code, r²SCAN single point with Bader charges (6 atoms, 9×9×9 k-mesh): 8 s on 4 vCPUs (AMD EPYC)."]}}